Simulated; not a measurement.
{"formula": "Sr8Ge3N4", "space_group": "Cc", "property": "spin–orbit splittings at the band edges", "method": {"name": "r²SCAN with spin–orbit coupling", "program": "dft", "known_error": "In our tests on 11 semiconductors with no atom heavier than tellurium, r²SCAN's split-off energies were typically 5% under the measured ones (in Carrier and Wei, arXiv:cond-mat/0403409), while its gaps are usually too narrow, and its spin splittings have had only one test against measurement (Sakano et al., arXiv:1205.3005)."}, "notes": ["The bands, and so the gap, were made self-consistent with spin–orbit coupling, with no atom moved."], "caution": "The crystal's structure or ground state is in some doubt; see the notes after the results.", "values": {"r²SCAN_gap_without_the_coupling_eV": 0.7, "r²SCAN_gap_with_the_coupling_eV": 0.7, "valence_top_at": "Γ", "conduction_bottom_at": "Γ", "valence_spin_splitting_meV": 0, "valence_spin_splitting_coefficient_α_eV_Å": "under 0.05", "conduction_spin_splitting_meV": 0, "conduction_spin_splitting_coefficient_α_eV_Å": "under 0.05"}, "structure": {"cell": {"a": 10.058, "b": 17.043, "c": 9.993, "beta": 117.89}, "sites": [["Sr", "4a", 0, 0.0215, 0], ["Sr", "4a", 0.0179, 0.2056, 0.5859], ["Sr", "4a", 0.0637, 0.3927, 0.405], ["Sr", "4a", 0.0781, 0.2393, 0.9593], ["Sr", "4a", 0.2352, 0.43, 0.1575], ["Sr", "4a", 0.2976, 0.1179, 0.4703], ["Sr", "4a", 0.3859, 0.0859, 0.1735], ["Sr", "4a", 0.3938, 0.2964, 0.6782], ["Ge", "4a", 0.2191, 0.0633, 0.8121], ["Ge", "4a", 0.2183, 0.279, 0.3119], ["Ge", "4a", 0.2295, 0.3996, 0.825], ["N", "4a", 0.0483, 0.33, 0.1527], ["N", "4a", 0.1422, 0.2405, 0.4422], ["N", "4a", 0.2972, 0.2012, 0.2401], ["N", "4a", 0.3588, 0.3578, 0.4214]], "relaxed_in": "r²SCAN+rVV10", "starting_structure": "a calculated one from the Open Quantum Materials Database"}, "ground_state": {"method": "r²SCAN+rVV10", "program": "dft", "energy_above_hull_meV_per_atom": 0, "magnetic_order": "none"}, "notes_on_the_results": {"notes": ["Without the coupling, neither edge is a threefold level that lies clear of the other bands, so no split-off energy is given.", "Spins at the valence edge: the band's two branches lie within 1 meV of each other. Near Γ they have no splitting that is linear in k, or one with a coefficient under 0.05 eV Å. The fit gives about 0.020, which is too small to be resolved here.", "Spins at the conduction edge: the band's two branches lie within 1 meV of each other. Near Γ they have no splitting that is linear in k, or one with a coefficient under 0.05 eV Å. The fit gives about 0.024, which is too small to be resolved here.", "The remaining notes are on the crystal's structure and ground state.", "At its size, the gap in r²SCAN+rVV10 is typically 20 to 40% too narrow, by our tests, and can be under half the real one."]}, "run_times": {"this_property": ["r²SCAN single point (30 atoms, 16 k-points): 37 s on 4 vCPUs (Intel Xeon).", "r²SCAN single point (30 atoms, 63 k-points): 20 s on 16 vCPUs (AMD EPYC).", "r²SCAN single point with band energies, 2 runs (30 atoms, 36 k-points): 17 s (bands at 5 k-points) and 42 s (bands at 76 k-points) on 16 vCPUs (AMD EPYC).", "r²SCAN+SOC single point with band energies (30 atoms, 3×3×3 k-mesh, with a search for the band edges over many further k-points): 4.9 min on 16 vCPUs (Intel Xeon).", "Together these used 1.7 vCPU-hours."]}}